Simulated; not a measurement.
{"formula": "Cs2Sn3I8", "space_group": "C2/m", "property": "relaxed structure and formation energy", "method": {"name": "r²SCAN+rVV10", "program": "our DFT code"}, "notes": ["A learned potential took the relaxation's first steps, and DFT finished it. No distortion of lower symmetry was looked for, except any that an order of spins or orbitals brings, so the crystal may be unstable against one.", "The values with spin–orbit coupling rest on a further run, with no atom moved. All the others leave it out. In our tests on six compounds, our DFT code and VASP differed by 0.01 eV per atom on average in the coupling's effect on the formation energy.", "The hull is built from a list of measured and predicted phases of these elements, in the same method. Most of those were relaxed by a learned potential and then loosely by DFT, which in a few left the potential's cell as it was.", "A label such as Sn1 counts that element's sites, in the structure's order.", "The formation energy is relative to bcc Cs, grey Sn and solid I₂.", "Our list of phases has no other structure of this formula, so none was compared.", "The gap of a halide in r²SCAN+rVV10 is typically 25 to 35% too narrow, by our tests.", "With spin–orbit coupling a gap in r²SCAN+rVV10 is usually too narrow, so it needn't be nearer the real one than the gap without."], "structure": {"cell": {"a": 18.332, "b": 8.982, "c": 8.112, "beta": 106.3}, "sites": [["Cs", "4i", 0.2549, 0, 0.8215], ["Sn", "2a", 0, 0, 0], ["Sn", "4h", 0, 0.253, 0.5], ["I", "4i", 0.1103, 0, 0.3825], ["I", "4i", 0.3935, 0, 0.5574], ["I", "8j", 0.0983, 0.2503, 0.8898]], "relaxed_in": "r²SCAN+rVV10", "before_relaxation": {"source": "a calculated one from the Alexandria database", "space_group": "C2/m", "cell": {"a": 18.606, "b": 9.424, "c": 8.274, "beta": 107.27}, "sites": [["Cs", "4i", 0.2613, 0, 0.8252], ["Sn", "2a", 0, 0, 0], ["Sn", "4h", 0, 0.2559, 0.5], ["I", "4i", 0.1031, 0, 0.3911], ["I", "4i", 0.3919, 0, 0.5407], ["I", "8j", 0.0999, 0.2365, 0.89]]}}, "values": {"formation_energy_eV_per_atom": -0.886, "energy_above_hull_meV_per_atom": 58, "cohesive_energy_eV_per_atom": 2.7, "band_gap_eV": 2.54, "gap_is_direct": false, "least_direct_gap_eV": 2.65, "density_g_per_cm3": 4.24, "volume_Å3_per_atom": 49.31, "magnetic_order": "none", "formation_energy_with_spin_orbit_eV_per_atom": -0.868, "band_gap_with_spin_orbit_eV": 2.39, "least_direct_gap_with_spin_orbit_eV": 2.5, "dimensions_of_bonding": 3, "is_polar": false, "nearest_neighbours_Å": {"Sn–I": 3.08, "Cs–I": 3.76}, "neighbours": {"Cs": "6 I at 3.76 to 3.81 Å [CsI₆ trigonal prism]", "Sn1": "6 I (4 at 3.16 and 2 at 3.19 Å) [SnI₆ octahedron]", "Sn2": "6 I (2 at 3.08, 2 at 3.17 and 2 at 3.35 Å) [SnI₆ octahedron, angles 86 to 95°]", "I1": "3 Sn (1 at 3.19 and 2 at 3.35 Å) and 1 Cs at 3.80 Å", "I2": "2 Sn at 3.08 Å (92° apart) and 1 Cs at 3.76 Å", "I3": "2 Sn at 3.16 and 3.17 Å (94° apart) and 2 Cs at 3.77 and 3.81 Å"}, "lowest_mixture_of_other_formulas": [{"formula": "CsSnI3", "space_group": "Pnma", "share_of_atoms": 0.769, "formation_energy_eV_per_atom": -1.071, "structure_is_from": "the Materials Project"}, {"formula": "SnI2", "space_group": "P3m1", "share_of_atoms": 0.231, "formation_energy_eV_per_atom": -0.523, "structure_is_by_analogy": true}], "energy_above_that_mixture_meV_per_atom": 58}, "notes_on_the_results": {"notes": ["Through its 6 I, each Sn shares edges with 4 Sn. That count leaves out Cs.", "No moments survive from a start with parallel spins.", "The band gap is indirect, from a point near k = (0, 0.57, 0) to the zone-boundary point k = (1, 0, 0). At their nearest, the two edges' k-points lie 0.30 Å⁻¹ apart. The least direct gap lies at the zone-boundary point k = (1, 0, 0). Here k is in the reciprocal axes of the conventional cell."], "on_the_method": {"known_error": "On compounds with a large volume per atom in our tests, it missed measured formation enthalpies by 0.06 eV per atom and volumes by 1.7% on average. Its competing phases and elements may have used any of our builds. Put on one zero, their energies agreed within 0.13 meV per atom in nine of ten, but about one magnetic run in fifty ended in another state."}}, "run_times": {"relaxation_and_ground_state": ["The learned potential PET-MAD, first guess at the structure, which DFT may not use (13 atoms): 12 s on 4 vCPUs (Intel Xeon).", "Our DFT code, r²SCAN+rVV10 single point, 2 runs (13 atoms): 21 s (12 k-points) and 36 s (16 k-points, spin-polarised) on 4 vCPUs (Intel Xeon).", "Our DFT code, r²SCAN+rVV10 relaxation, 2 runs (13 atoms): 16 s (60 k-points, 2 steps) and 19 s (16 k-points, 8 steps) on 16 vCPUs (Intel Xeon).", "Our DFT code, r²SCAN+rVV10 single point with band energies, 2 runs (13 atoms, 16 k-points): 10 s (bands at 24 k-points) and 14 s (bands at 56 k-points) on 16 vCPUs (Intel Xeon).", "Our DFT code, r²SCAN+rVV10+SOC single point with band energies, 2 runs (13 atoms, 12 k-points): 32 s (with a search for the band edges over many further k-points) and 34 s (bands at 11 k-points) on 16 vCPUs (Intel Xeon).", "Together these used 38 vCPU-minutes."]}}